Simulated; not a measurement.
{"formula": "Ba3LaIr2O9", "space_group": "C2/c", "property": "plasma frequency and Fermi velocity", "method": {"name": "r²SCAN", "program": "The DFT code and BoltzTraP2 26.3.1", "known_error": "In our tests on 28 metals, its plasma frequencies missed the measured ones by 13% in the median and were mostly too high, most of all in the magnets Fe and FeSn, at 1.7 and 2.6 times the measured."}, "notes": ["BoltzTraP2 interpolated the bands from 1025 irreducible k-points. The sums over the Fermi surface are at 300 K, without spin–orbit coupling. The plasma frequency is Drude's, unscreened. All electrons are taken to have one mean free path λ, which isn't calculated. Correlations that make electrons heavier are left out.", "These are the figures of the magnetic order that is given, and can change much with that order.", "The remaining notes are on the crystal's structure and ground state.", "Without a U, r²SCAN can turn an insulating oxide or halide with moments into a metal.", "r²SCAN can give a metal moments that are too large, or that the real one lacks, and can choose the wrong order."], "caution": "The crystal's structure or ground state is in some doubt; see the notes after the results.", "values": {"plasma_frequency_eV": 0.64, "rms_fermi_velocity_1e5_m_per_s": 0.97, "resistivity_times_mean_free_path_1e-16_ohm_m2": 128, "lowest_plasma_frequency_eV": 0.55, "highest_plasma_frequency_eV": 0.68, "resistivity_times_mean_free_path_along_best_axis_1e-16_ohm_m2": 112, "resistivity_times_mean_free_path_along_worst_axis_1e-16_ohm_m2": 159, "spin_polarisation_of_current_percent": -82}, "structure": {"cell": {"a": 5.97, "b": 10.305, "c": 15.022, "beta": 91.07}, "sites": [["Ba", "4e", 0, 0.0017, 0.25], ["Ba", "8f", 0.0047, 0.3338, 0.6022], ["La", "4a", 0, 0, 0], ["Ir", "8f", 0.0103, 0.3336, 0.1678], ["O", "4e", 0, 0.4923, 0.25], ["O", "8f", 0.0207, 0.1779, 0.0951], ["O", "8f", 0.2083, 0.4082, 0.415], ["O", "8f", 0.2386, 0.2569, 0.2564], ["O", "8f", 0.252, 0.4093, 0.1]], "relaxed_in": "r²SCAN", "starting_structure": "a calculated one from the Materials Project"}, "ground_state": {"method": "r²SCAN", "program": "dft", "energy_above_hull_meV_per_atom": 0, "magnetic_order": "ferromagnetic", "kind_of_order_is_decided_in_this_method": false}, "notes_on_the_results": {"notes": ["The plasma frequency is 0.68 eV along b, 0.67 along c and 0.55 along a, with a root mean square of 0.64.", "The resistivity times λ is 112 × 10⁻¹⁶ Ω m² along b, 121 normal to the ab plane and 159 along a, with a harmonic mean of 128.", "The mean plasma frequency is 0.19 eV for the majority spin and 0.61 eV for the minority spin, which add in squares. In these sums the two spins have 0.04 and 0.22 states per eV and atom, with root-mean-square velocities of 0.76 and 1.00 × 10⁵ m/s. With one relaxation time, the current's spin polarisation is 82%, in favour of the minority spin.", "The remaining notes are on the crystal's structure and ground state.", "The magnetic order is undecided, since the lowest states are too close to rank with confidence."]}, "run_times": {"this_property": ["r²SCAN single point with band energies, 9 runs (30 atoms, 243 k-points, spin-polarised): from 65 s (bands at 138 k-points) to 2.9 min (bands at 320 k-points) on 16 vCPUs (AMD EPYC), summing to 20 min.", "BoltzTraP2, band interpolation and Boltzmann transport, 4 runs (30 atoms, 15 bands): from 4 s (57 irreducible k-points) to 9 s (1,025 irreducible k-points) on 4 vCPUs (Intel Xeon), summing to 21 s.", "Together these used 5.4 vCPU-hours."]}}